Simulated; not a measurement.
{"formula": "Sr4MnF10", "space_group": "I4/m", "property": "dielectric response", "method": {"name": "r²SCAN+U (U = 1.7 eV on Mn) finite displacements for the vibrations and the Born charges, by forces and Berry phases, and HSE06 perturbation theory for the electronic permittivity, at 0 K, in its magnetic order", "program": "dft", "known_error": "In our tests of this method on magnetic insulators in which HSE06 gave a value, most of them with a U, the electronic permittivity was typically 5% from the measured one (12 crystals, whose mean errors reached 10%), and the static one typically 7% (15, many measured at room temperature, whose mean errors reached 21%)."}, "notes": ["Perturbation theory here doesn't take r²SCAN with spin, so the electronic permittivity is HSE06's, on the same structure.", "The indices and the reflectance, at normal incidence, hold well below the gap and above the vibrations, and the polarisability is by Clausius and Mossotti's relation. A single permittivity is a mean over directions, and the single index and the reflectance follow from the mean electronic permittivity. The principal indices are listed lowest first, and the birefringence is their spread.", "Tensors have x along a and y in the plane of a and b, and a Born tensor is that of the atom at its site's listed position, with a row for each direction of the field. An element's sites are numbered in the structure's order.", "The listed frequencies are harmonic, at Γ and transverse, with each degenerate set given once. Stability away from Γ wasn't calculated.", "The remaining notes are on the crystal's structure and ground state.", "In our tests on five chlorides and bromides, the gap in r²SCAN with a U was up to 1.5 eV too narrow. We have tested no fluoride, whose gap may be several eV too narrow.", "r²SCAN+U can choose the wrong magnetic order, or give one to a crystal that really has none."], "caution": "The crystal's structure or ground state is in some doubt; see the notes after the results.", "structure": {"cell": {"a": 8.957, "c": 5.677}, "sites": [["Sr", "8h", 0.2035, 0.3988, 0], ["Mn", "2a", 0, 0, 0], ["F", "4d", 0, 0.5, 0.25], ["F", "16i", 0.0956, 0.1896, 0.2362]], "relaxed_in": "r²SCAN+U (U = 1.7 eV on Mn)", "starting_structure": "a calculated one from the Alexandria database"}, "values": {"static_permittivity": 8.66, "electronic_permittivity": 2.17, "ionic_permittivity": 6.49, "refractive_index": 1.47, "principal_refractive_indices": [1.471, 1.471, 1.472], "birefringence": 0.001, "reflectance_below_the_gap": 0.036, "electronic_polarisability_Å3_per_formula_unit": 15.2, "static_permittivity_tensor": [[8.65, 0, 0], [0, 8.65, 0], [0, 0, 8.67]], "electronic_permittivity_tensor": [[2.16, 0, 0], [0, 2.16, 0], [0, 0, 2.17]], "born_charges_e": [{"site": "Sr", "mean": 2.41, "tensor": [[2.45, 0.04, 0], [0.04, 2.36, 0], [0, 0, 2.41]]}, {"site": "Mn", "mean": 2.42, "tensor": [[2.42, 0.01, 0], [-0.01, 2.42, 0], [0, 0, 2.43]]}, {"site": "F1", "mean": -1.21, "tensor": [[-1.22, 0, 0], [0, -1.22, 0], [0, 0, -1.2]]}, {"site": "F2", "mean": -1.2, "tensor": [[-1.19, -0.03, -0.03], [-0.03, -1.21, -0.04], [-0.03, -0.04, -1.21]]}], "infrared_active_frequencies_cm-1": [118, 136, 175, 182, 199, 210, 222, 262, 286, 315, 359], "permittivity_that_each_adds": [0.79, 0.68, 1.07, 0.44, 0.0, 2.1, 0.95, 0.3, 0.1, 0.06, 0.0], "other_optical_frequencies_cm-1": [42, 113, 122, 123, 151, 163, 182, 190, 192, 198, 202, 237, 259, 298, 301, 303, 323, 327, 352, 357], "highest_polar_longitudinal_frequency_cm-1": 402}, "ground_state": {"method": "r²SCAN+U", "program": "dft", "energy_above_hull_meV_per_atom": 35, "magnetic_order": "ferromagnetic", "kind_of_order_is_decided_in_this_method": false}, "notes_on_the_results": {"notes": ["Of the 6.49 that the ions add to the mean permittivity, 2.10 comes from the vibration at 210 cm⁻¹ (kinetic energy 53% F and 42% Sr), 1.07 from that at 175 cm⁻¹ (49% Sr, 27% Mn and 24% F) and 0.95 from that at 222 cm⁻¹ (69% F and 29% Sr). The lowest vibration that adds 0.1 or more is at 118 cm⁻¹ (54% Mn and 40% Sr), and adds 0.79. The polar vibrations' mean frequency, weighted by what each adds and taken over inverse squares, is 174 cm⁻¹.", "The lowest optical vibration's kinetic energy is 97% F, and the highest one's 97% F.", "The structure's symmetry forbids piezoelectricity.", "For comparison, the crystal was relaxed again and calculated wholly in PBEsol, with a U of 3.9 eV on Mn. Its volume there is 1.2% smaller. Its gap on the k-mesh is then 5.28 eV. That gives a mean electronic permittivity of 2.36 and a static one of 9.45, with the lowest vibration at 35 cm⁻¹. That relaxation, and any run in PBEsol with phonons or Berry phases, count in this record's times, but not in its values.", "The remaining notes are on the crystal's structure and ground state.", "The magnetic order is undecided, since the lowest states are too close to rank with confidence.", "The gap depends on the order: in r²SCAN+U and on the same k-points, another state, with opposed spins and no net moment, has a gap that is 0.24 eV wider."]}, "run_times": {"this_property": ["r²SCAN+U finite-difference Γ-point phonons with their ground state (15 atoms, 45 k-points, spin-polarised): 1.8 min on 16 vCPUs (Intel Xeon).", "r²SCAN+U single point with Berry-phase polarisation, 6 runs (15 atoms, 4×4×4 k-mesh, spin-polarised): 8 to 35 s each on 4 vCPUs, summing to 2.0 min.", "r²SCAN+U single point with Berry-phase polarisation, 9 runs (15 atoms, 4×4×4 k-mesh, spin-polarised): 14 to 27 s each on 16 vCPUs, summing to 3.0 min.", "HSE06 single point (15 atoms, 3×3×3 k-mesh, spin-polarised): 16 s on 16 vCPUs (AMD EPYC).", "HSE06 DFPT permittivity and Born charges with their ground state (15 atoms, 3×3×3 k-mesh, further k-points of its own for the field's response, spin-polarised): 2.6 min on 32 vCPUs (Intel Xeon).", "PBEsol+U single point, 2 runs (15 atoms, spin-polarised): 9 s (45 k-points) and 19 s (180 k-points) on 4 vCPUs (AMD EPYC).", "PBEsol+U relaxation (15 atoms, 45 k-points, spin-polarised, 5 steps): 14 s on 4 vCPUs (AMD EPYC).", "PBEsol+U single point with band energies (15 atoms, 180 k-points, bands at 42 k-points, spin-polarised): 10 s on 16 vCPUs (AMD EPYC).", "PBEsol+U single point with band energies (15 atoms, 180 k-points, bands at 6 k-points, spin-polarised): 17 s on 4 vCPUs (AMD EPYC).", "PBEsol+U DFPT Γ-point phonons, permittivity and Born charges with their ground state (15 atoms, 45 k-points, further k-points of its own for the field's response, spin-polarised): 68 s on 16 vCPUs (Intel Xeon).", "Together these used 3.3 vCPU-hours."]}}